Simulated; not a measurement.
{"formula": "Ca2CoTe4O10Cl2", "space_group": "P-1", "property": "Bader charges", "method": {"name": "r²SCAN+U (U = 2.3 eV on Co), with Bader's analysis of the density", "program": "our DFT code", "known_error": "In our tests on over 100 crystals, our DFT code's and VASP's mean charges of an element differed by 0.01 e in the median, and by about 0.3 e at most, in perchlorates, where our DFT code's match a calculation with all the electrons."}, "notes": ["A Bader charge is not an oxidation state: in a salt it's usually smaller, and in an alloy it also counts how the atoms share the space.", "Our own script averages the atoms' charges, and gives any maximum of the density on a bond between two like atoms of a non-metal or metalloid to those atoms.", "The values leave out spin–orbit coupling.", "The remaining notes are on the crystal's structure and ground state.", "In our tests on oxides, the gap in r²SCAN with a U missed measured ones by 0.5 eV on average, and was about as often too wide as too narrow.", "r²SCAN+U can choose the wrong magnetic order, or give one to a crystal that really has none."], "structure": {"cell": {"a": 5.512, "b": 7.192, "c": 8.796, "alpha": 70.18, "beta": 79.49, "gamma": 77.34}, "sites": [["Ca", "2i", 0.1681, 0.1002, 0.6044], ["Co", "1a", 0, 0, 0], ["Te", "2i", 0.3901, 0.5837, 0.6479], ["Te", "2i", 0.3906, 0.1815, 0.1139], ["Cl", "2i", 0.1061, 0.6283, 0.1499], ["O", "2i", 0.1142, 0.0531, 0.1853], ["O", "2i", 0.1658, 0.7964, 0.5412], ["O", "2i", 0.3335, 0.3986, 0.5253], ["O", "2i", 0.3515, 0.0431, 0.8693], ["O", "2i", 0.449, 0.179, 0.3263]], "relaxed_in": "r²SCAN+U (U = 2.3 eV on Co)", "starting_structure": "a calculated one from the Open Quantum Materials Database"}, "values": {"mean_charges_e": {"Ca": 1.66, "Co": 1.37, "Te": 2.35, "Cl": -0.74, "O": -1.26}, "mean_basin_volumes_Å3": {"Ca": 12.1, "Co": 9.5, "Te": 18.9, "Cl": 29.7, "O": 14.9}}, "ground_state": {"method": "r²SCAN+U", "program": "our DFT code", "energy_above_hull_meV_per_atom": 0, "magnetic_order": "antiferromagnetic"}, "run_times": {"this_property": ["Our DFT code, r²SCAN+U single point with Bader charges (38 atoms, 60 k-points, spin-polarised): 4.2 min on 16 vCPUs (Intel Xeon)."]}}